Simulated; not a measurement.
{"material": "amorphous Hf₀.₈Ba₀.₂O₁.₈ on GaN", "family": "amorphous insulators on GaN and silicon carbide", "design": {"channel": "GaN", "host": "Hf", "guest": "Ba", "share": 0.2, "nitrogen": 0}, "what": "one cell of amorphous Hf₀.₈Ba₀.₂O₁.₈", "formula": "Ba7Hf28O63", "method": "Quenched from the melt with the learned potential PET-MAD, which also gave the vibrations, and relaxed with its cell in r²SCAN (our DFT code). The gap with vibrations is from one snapshot, so its difference from the gap at rest is noisy. A gap is at Γ. It passes over one filled level for every 20 anions, and up to as many empty ones that are spread over fewer than ten atoms. The optical permittivity is from r²SCAN in VASP.", "check_against_measurements": {"summary": "Barriers for holes were compared with 18 photoemission values from three groups, mostly of simple oxides on GaN. A change of insulator within one group's values was 0.63 eV off, against 1.03 eV for predicting no change, but among the metal oxides alone it was hardly better than predicting no change. Barriers for electrons failed the same check (1.6 eV off, no better than no change), and oxynitrides, the interface's own dipole and the other properties are unchecked.", "properties": {"barrier for holes": {"bar": "missed, with an error in a change of 0.63 eV, where 0.5 was allowed and predicting no change gives 1.03", "least_change_taken_as_resolved": "0.65 eV"}}, "failed": {"barrier for electrons": "an error in a change of 1.63 eV, against a bar of 0.50 and 1.60 for predicting no change"}}, "known_limit": "Against 12 measured cases on GaN and SiC, ten of this method's conduction edges were within about 0.8 eV, as often high as low. MgO's was about 3 eV too low, and that of an oxide of Al and Ti 1.5 eV too high. So a change in the barrier for electrons between insulators was no better than predicting none.", "caveats": ["By our own rule, a cell is partly crystallised if its cations' strongest Bragg peak is over half a perfect crystal's. Glassy ones have 0.15 to 0.4 of it, and some lie between.", "The hybrid's gaps of these glasses can miss those of real films by about 2 eV either way. Silica's is 9.9 eV against a measured 8.9 (Afanas'ev and Stesmans, 2000), and MgO's barriers on GaN are 2.3 eV for holes and 0.1 for electrons, against a measured 1.2 and 2.8 (Supardan and colleagues, 2019)."], "quench_ps": 13.8, "partly_crystallised": false, "density_g_cm3": 7.968, "optical_permittivity_zz": 3.813, "gap_ev": {"r2scan": 4.335, "hse06": 5.342, "dielectric_dependent_pbe0": 6.204, "dielectric_dependent_pbe0_with_vibrations": 5.846}, "cations": {"Ba": {"anions_around": 6.143, "median_bond_angstrom": 2.788}, "Hf": {"anions_around": 6.214, "median_bond_angstrom": 2.098}}, "largest_force_left_ev_angstrom": 0.024, "structure_from_learned_potential": {"lattice_angstrom": [[11.442, 0.0, 0.0], [0.0, 11.442, 0.0], [0.0, 0.0, 11.442]], "sites_fractional": [["O", 0.5425, 0.5702, 0.8055], ["Hf", 0.3208, 0.0081, 0.4739], ["Hf", 0.3794, 0.267, 0.6748], ["Hf", 0.9727, 0.8838, 0.8748], ["O", 0.024, 0.0713, 0.2485], ["O", 0.1679, 0.6215, 0.3905], ["O", 0.3482, 0.1962, 0.8427], ["Hf", 0.8789, 0.6928, 0.6758], ["Ba", 0.8074, 0.2175, 0.3305], ["Hf", 0.2569, 0.8833, 0.9882], ["O", 0.8363, 0.5447, 0.7633], ["O", 0.1245, 0.9661, 0.8766], ["Hf", 0.0168, 0.5496, 0.441], ["Hf", 0.5076, 0.4937, 0.6498], ["O", 0.1126, 0.3811, 0.4008], ["O", 0.8788, 0.4316, 0.9738], ["O", 0.0648, 0.5506, 0.0829], ["O", 0.6697, 0.5108, 0.5875], ["Hf", 0.7352, 0.9878, 0.067], ["O", 0.3078, 0.7572, 0.8482], ["Hf", 0.7387, 0.3016, 1.0], ["Ba", 0.1134, 0.4377, 0.8635], ["O", 0.5671, 0.0858, 0.7495], ["O", 0.6584, 0.7132, 0.9671], ["O", 0.2404, 0.159, 0.4208], ["Hf", 0.3517, 0.8709, 0.7237], ["O", 0.7829, 0.2109, 0.6205], ["O", 0.4211, 0.9917, 0.3329], ["O", 0.6724, 0.9836, 0.5798], ["Hf", 0.4959, 0.715, 0.9118], ["O", 0.9145, 0.9635, 0.0403], ["O", 0.5197, 0.8327, 0.7659], ["Hf", 0.1296, 0.9208, 0.2401], ["O", 0.7527, 0.3091, 0.8188], ["O", 0.2734, 0.8439, 0.1698], ["O", 0.6493, 0.4645, 0.9885], ["Hf", 0.4652, 0.8848, 0.2013], ["O", 0.4283, 0.1353, 0.5623], ["O", 0.3347, 0.3737, 0.0178], ["O", 0.395, 0.8671, 0.5555], ["O", 0.1311, 0.4896, 0.5906], ["Hf", 0.2891, 0.5261, 0.4761], ["O", 0.7263, 0.1492, 0.109], ["O", 0.2361, 0.2461, 0.2015], ["O", 0.3869, 0.4193, 0.7766], ["Ba", 0.2769, 0.5992, 0.1783], ["O", 0.3451, 0.9873, 0.8592], ["O", 0.0237, 0.1041, 0.7208], ["Ba", 0.0, 0.9663, 0.5425], ["O", 0.8296, 0.6114, 0.1037], ["O", 0.4351, 0.8393, 0.0257], ["Hf", 0.1886, 0.1034, 0.7855], ["O", 0.6404, 0.9177, 0.1877], ["O", 0.7381, 0.7815, 0.6814], ["O", 0.1323, 0.2035, 0.948], ["O", 0.6292, 0.9821, 0.9331], ["O", 0.2353, 0.9959, 0.6516], ["O", 0.492, 0.7384, 0.2768], ["Hf", 0.926, 0.4412, 0.1472], ["O", 0.9075, 0.4216, 0.5328], ["O", 0.3761, 0.4881, 0.3336], ["O", 0.5586, 0.2632, 0.9543], ["O", 0.0033, 0.19, 0.4691], ["O", 0.7649, 0.3717, 0.1689], ["Hf", 0.0148, 0.1241, 0.0686], ["Hf", 0.4767, 0.4318, 0.9289], ["Hf", 0.4948, 0.1021, 0.911], ["Hf", 0.774, 0.5825, 0.933], ["O", 0.8987, 0.7256, 0.9189], ["Ba", 0.578, 0.7729, 0.4922], ["Hf", 0.785, 0.3971, 0.6601], ["O", 0.4136, 0.6143, 0.5641], ["Hf", 0.9828, 0.7019, 0.0879], ["O", 0.8898, 0.1867, 0.9543], ["Hf", 0.1124, 0.2219, 0.3262], ["O", 0.175, 0.9283, 0.4044], ["Ba", 0.6227, 0.5746, 0.1968], ["O", 0.9624, 0.3277, 0.7285], ["O", 0.5603, 0.3142, 0.6599], ["Hf", 0.67, 0.934, 0.7478], ["O", 0.015, 0.7949, 0.2291], ["O", 0.9992, 0.2777, 0.167], ["O", 0.104, 0.7888, 0.9944], ["O", 0.9278, 0.5229, 0.2982], ["O", 0.4123, 0.0947, 0.0682], ["O", 0.9967, 0.8121, 0.7179], ["Hf", 0.8747, 0.1762, 0.7781], ["O", 0.9248, 0.6812, 0.5142], ["O", 0.1707, 0.0252, 0.0869], ["O", 0.1986, 0.2553, 0.6778], ["Hf", 0.0592, 0.3205, 0.5766], ["Hf", 0.284, 0.2109, 0.0448], ["Ba", 0.4273, 0.2648, 0.337], ["O", 0.834, 0.9884, 0.8043], ["O", 0.6209, 0.2052, 0.419], ["O", 0.445, 0.582, 0.019], ["O", 0.3731, 0.3857, 0.548], ["Hf", 0.6144, 0.1535, 0.5794]]}, "structure_after_r2scan": {"lattice_angstrom": [[11.309, 0.36, -0.245], [0.36, 10.956, -0.522], [-0.245, -0.522, 11.76]], "sites_fractional": [["O", 0.5533, 0.5692, 0.8208], ["Hf", 0.3323, 0.9877, 0.4786], ["Hf", 0.3724, 0.2692, 0.6823], ["Hf", 0.976, 0.8692, 0.8624], ["O", 0.0227, 0.0865, 0.2201], ["O", 0.1078, 0.6502, 0.4483], ["O", 0.3411, 0.2018, 0.8304], ["Hf", 0.901, 0.6535, 0.689], ["Ba", 0.7999, 0.2019, 0.3086], ["Hf", 0.2648, 0.8908, 0.9866], ["O", 0.8061, 0.5245, 0.7553], ["O", 0.0983, 0.9952, 0.8988], ["Hf", 0.9708, 0.5438, 0.4485], ["Hf", 0.4794, 0.5102, 0.667], ["O", 0.1204, 0.3986, 0.4373], ["O", 0.8925, 0.4313, 0.9649], ["O", 0.0802, 0.5612, 0.0918], ["O", 0.6265, 0.5175, 0.584], ["Hf", 0.7257, 0.9485, 0.0535], ["O", 0.3274, 0.7532, 0.8588], ["Hf", 0.7444, 0.2884, 0.9911], ["Ba", 0.1087, 0.4565, 0.8638], ["O", 0.5509, 0.0887, 0.7402], ["O", 0.6815, 0.7448, 0.9691], ["O", 0.229, 0.1143, 0.3559], ["Hf", 0.3546, 0.8322, 0.7057], ["O", 0.7746, 0.1867, 0.6162], ["O", 0.4384, 0.9863, 0.3473], ["O", 0.6713, 0.9553, 0.5793], ["Hf", 0.5078, 0.7336, 0.9204], ["O", 0.8996, 0.8993, 0.026], ["O", 0.5222, 0.8186, 0.7631], ["Hf", 0.1617, 0.9529, 0.2494], ["O", 0.7443, 0.2979, 0.814], ["O", 0.2892, 0.847, 0.1639], ["O", 0.6632, 0.4716, 0.992], ["Hf", 0.4771, 0.878, 0.2118], ["O", 0.4143, 0.1428, 0.5493], ["O", 0.342, 0.4032, 0.0265], ["O", 0.4252, 0.8576, 0.5528], ["O", 0.0432, 0.5151, 0.6314], ["Hf", 0.2475, 0.546, 0.5006], ["O", 0.7382, 0.1259, 0.0869], ["O", 0.2521, 0.3051, 0.2267], ["O", 0.3855, 0.4286, 0.7912], ["Ba", 0.2958, 0.6009, 0.1892], ["O", 0.329, 0.9847, 0.8561], ["O", 0.0265, 0.0844, 0.7003], ["Ba", 0.0163, 0.8943, 0.5266], ["O", 0.8503, 0.6335, 0.0932], ["O", 0.4486, 0.8751, 0.0312], ["Hf", 0.1859, 0.0998, 0.7833], ["O", 0.6504, 0.9049, 0.1891], ["O", 0.7545, 0.7616, 0.7115], ["O", 0.1425, 0.2236, 0.9464], ["O", 0.6232, 0.9793, 0.9173], ["O", 0.2425, 0.9747, 0.6473], ["O", 0.5039, 0.7264, 0.2785], ["Hf", 0.9426, 0.4564, 0.1316], ["O", 0.8655, 0.4062, 0.5223], ["O", 0.3518, 0.5254, 0.38], ["O", 0.5622, 0.2678, 0.9502], ["O", 0.0062, 0.201, 0.4425], ["O", 0.7886, 0.3652, 0.1514], ["Hf", 0.0339, 0.1271, 0.0474], ["Hf", 0.485, 0.4453, 0.9388], ["Hf", 0.4828, 0.1047, 0.9047], ["Hf", 0.7798, 0.5811, 0.9223], ["O", 0.9289, 0.6837, 0.8834], ["Ba", 0.6179, 0.7358, 0.4946], ["Hf", 0.7475, 0.3821, 0.652], ["O", 0.3504, 0.6479, 0.6267], ["Hf", 0.9965, 0.7307, 0.0809], ["O", 0.8991, 0.1768, 0.9427], ["Hf", 0.1119, 0.2409, 0.3133], ["O", 0.1974, 0.8967, 0.4041], ["Ba", 0.667, 0.5885, 0.1943], ["O", 0.9464, 0.3184, 0.7218], ["O", 0.5563, 0.3197, 0.6515], ["Hf", 0.6698, 0.9228, 0.746], ["O", 0.0444, 0.8231, 0.2218], ["O", 0.0358, 0.2929, 0.1499], ["O", 0.1181, 0.7884, 0.9788], ["O", 0.9075, 0.5236, 0.293], ["O", 0.4212, 0.1392, 0.0642], ["O", 0.0187, 0.7873, 0.7126], ["Hf", 0.875, 0.1638, 0.7658], ["O", 0.8701, 0.6804, 0.5214], ["O", 0.202, 0.0519, 0.0943], ["O", 0.1894, 0.2529, 0.6711], ["Hf", 0.0353, 0.318, 0.5808], ["Hf", 0.2807, 0.2484, 0.0674], ["Ba", 0.4241, 0.277, 0.3699], ["O", 0.8363, 0.9814, 0.7986], ["O", 0.6236, 0.1831, 0.421], ["O", 0.4655, 0.6111, 0.0313], ["O", 0.3435, 0.405, 0.5737], ["Hf", 0.6091, 0.1309, 0.5731]]}, "run_times": ["r²SCAN and HSE06 on the channel's crystal in our DFT code (4 atoms): 11 s on 16 vCPUs (Intel Xeon).", "melt, quench and vibrations of the glass with PET-MAD, 6 runs (98 atoms): 853 to 956 s each on 4 vCPUs (Intel Xeon).", "r²SCAN relaxation of the glass in our DFT code, 6 runs (98 atoms): 169 to 1,075 s each on 16 vCPUs (AMD EPYC, Intel Xeon).", "levels of the glass in our DFT code, once with HSE06 and twice with dielectric-dependent PBE0, 6 runs (98 atoms): 490 to 875 s each on 16 vCPUs (AMD EPYC, Intel Xeon).", "melt and quench of the insulator on the channel with PET-MAD, 10 runs (275 atoms): 776 to 3,564 s each on 16 vCPUs (AMD EPYC, Intel Xeon).", "r²SCAN relaxation of the stack in our DFT code, 10 runs (365 atoms): 426 to 1,045 s each on 16 vCPUs (AMD EPYC, Intel Xeon)."]}